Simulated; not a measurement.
{"step": "W(cyclo[CCHCHCHCHCH])(C6H6)* → W(C6H6)* + cyclo[CCHCHCHCHCH]*", "abbreviations": {"C6H6": "benzene, C6H6"}, "face": "tetragonal WSi₂(112)", "about": "Part of a network of reactions for the thermal atomic layer deposition of WSi2 on itself. The slab was cut from the crystal at rev-vdW-DF2's lattice (a = 3.226, c = 7.858 Å), and is 8.4 Å thick, with its lowest 57% of atoms held and Si outermost. In rev-vdW-DF2 it had the lowest surface energy of 19 endings of 9 low-index faces that aren't polar, each in its smallest cell, at chemical potentials midway between those of the film's equilibria with its two neighbouring solids. In rev-vdW-DF2's tests of this slab with Cl, CO and an adatom, a finer k-mesh than the energies' moved an energy of adsorption by up to 0.005 eV (0.3%), a wider cell (where the site was the same) by 0.04 eV (2.4%), and more held layers by 0.09 eV (5.5%), where the percentages are of those energies' mean size. Its outer atoms shift off their symmetric places, in patterns that lie within 0.02 eV a cell of one another. The film is taken to be this form of the crystal, though it may grow in another, or be amorphous.", "method": "Plane-wave PAW DFT in our DFT code. rev-vdW-DF2 made the structures and vibrations, from starts that learned potentials proposed, and r²SCAN+rVV10, optB88-vdW and RPBE are single points on those structures. optB88-vdW is close kin to rev-vdW-DF2, so their agreement shows little, and RPBE has no dispersion, so it binds large fragments too weakly. A star marks what is adsorbed. Each fragment is alone in its cell on a clean face, where a film that grows is crowded and rough. Energies are electronic, with no zero-point energy unless they say so. The slab is W32Si80, with its lowest 64 atoms held, in a cell of 1.66 nm² by 27.5 Å, with a dipole correction. Its k-mesh is 2×2 shifted for structures and 3×3 shifted for energies, which are extrapolated from a Gaussian smearing of 0.2 eV. Each energy had a search for lower electronic states. rev-vdW-DF2's also tested for a magnet, and the other methods have spin only where it found one. Wavenumbers are with the slab held still, so by the reduced mass the stretch of a bond to one of its atoms is too low, by up to about half where that atom is much the lighter. Reactants and products are each at their lowest found, and apart, from runs that aren't among those timed here. Atoms count as bonded within 1.22 times the sum of their covalent radii plus 0.1 Å, and hollows of different stacking aren't told apart.", "search": "The learned potential PET-MAD began 32 scans, and refined the lowest, which it also tried at 24 other places. Another learned potential climbed from 32 copies of the lowest tops. DFT tried 3 of the lowest paths, and a lower one may exist. Moves between sites and conformers are taken to be faster than the step. One calculator jumped between all these structures, which is the likely cause of any warning on its trajectory's energy.", "known_errors": ["Against 15 barriers of small molecules on Ru, Rh, Ir and NiAl, derived from measurements (three are those of functionals that match molecular beams, one of them RPBE), the mean absolute error was 0.41 eV (46% of the mean size) in rev-vdW-DF2, 0.50 (55%) in r²SCAN+rVV10, 0.35 (39%) in optB88-vdW and 0.16 (18%) in RPBE. On average rev-vdW-DF2 put the 7 from the gas 0.56 eV (77%) too low, the 5 splittings on the surface 0.29 eV (31%) too low and the 3 recombinations 0.28 eV (22%) too high. In rev-vdW-DF2, 29 differences between them of over 0.2 eV (0.87 on average) were 58% off, and 86% had the right sign. So rev-vdW-DF2 missed our pass mark (0.2 eV and 25%, with differences under 50% off and 85% right in sign). RPBE met it. Trends between faces are barely tested. No measured case had a halogen, a precursor or a large ligand, or was on Mo or a silicide.", "In all 26 whole reactions that were checked against tabulated enthalpies (of metal halides, carbonyls and RuO₄), all four methods put the way from the gaseous precursor to the film too far uphill, by a mean 1.6 to 1.9 eV a molecule (47% to 57% of the mean size). Their spread doesn't show this error, and how it's shared among the steps is unknown.", "A random 162 steps were searched again on PET-MAD alone, about three times as hard and from another seed. In rev-vdW-DF2 its top was over 0.1 eV lower (about 14% of a typical barrier) in 24, and that much higher in 11. Only 10 of the lower ones were converged saddles that lead to the products, and those were at most 0.5 eV lower.", "As a test of the program alone, VASP made r²SCAN+rVV10 single points on the same structures for 1099 steps of smaller fragments without spin. Its barriers differed from our DFT code's by a mean 0.004 eV (0.6% of their mean size), and by at most 0.03."], "outcome": "The top is a saddle that was converged on DFT's forces, with a negative curvature along its mode. DFT relaxations from its two sides gave the structures before and after it. Those could stop at 0.05 eV/Å, so either may be a shelf and no true minimum.", "top_above_the_reactants_eV": {"rev-vdW-DF2": 0.21, "r²SCAN+rVV10": 0.18, "optB88-vdW": 0.14, "RPBE": 0.05, "range": "0.16 eV, 110% of their mean size (0.07 eV without RPBE)"}, "reaction_energy_eV": {"rev-vdW-DF2": -1.75, "r²SCAN+rVV10": -1.85, "optB88-vdW": -1.64, "RPBE": -2.04, "range": "0.40 eV, 22% of their mean size (0.21 eV without RPBE)", "signs": "agree"}, "rates": {"about": "By transition-state theory, at kT/h over the highest in free energy of the top and the two sides, with no tunnelling, diffusion or count of equivalent paths. Where two fragments meet, a constant is per site, and is to be multiplied by both coverages. The adsorbate's atoms vibrate harmonically on a rigid slab, with imaginary modes and those under 50 cm⁻¹ raised to that, which understates the entropy of what is loosely bound.", "°C": [200, 300, 400], "forward": {"rev-vdW-DF2_zero_point_change_to_the_top_eV": 0.04, "rev-vdW-DF2_prefactor_over_the_top_at_300_°C_per_s": "1.2e+13", "log10_rate_constant_per_s": {"rev-vdW-DF2": [10.3, 10.8, 11.2], "r²SCAN+rVV10": [10.6, 11.1, 11.4], "optB88-vdW": [11.1, 11.5, 11.7], "RPBE": [12.1, 12.3, 12.4], "range": [1.8, 1.5, 1.2], "range_without_RPBE": [0.8, 0.7, 0.5]}}, "backward": {"rev-vdW-DF2_zero_point_change_to_the_top_eV": -0.03, "rev-vdW-DF2_prefactor_over_the_top_at_300_°C_per_s": "1.4e+13", "log10_rate_constant_per_s": {"rev-vdW-DF2": [-7.5, -3.8, -1.3], "r²SCAN+rVV10": [-8.3, -4.5, -1.9], "optB88-vdW": [-5.5, -2.2, 0.1], "RPBE": [-8.8, -4.9, -2.2], "range": [3.3, 2.7, 2.3], "range_without_RPBE": [2.8, 2.3, 2.0]}}}, "in_rev-vdW-DF2": {"apart": {"W(cyclo[CCHCHCHCHCH])(C6H6)*": "W to 5 Si and 2 W; C to 1 Si (×2)", "W(C6H6)*": "W to 5 Si and 2 W", "cyclo[CCHCHCHCHCH]*": "C to 1 Si"}, "along_the_path": {"before": {"eV_against_the_top_on_the_structures_mesh": -0.09, "parting_W1–C14_Å": 2.26, "bonded": "W to 5 Si and 2 W; C to 1 Si"}, "top": {"eV_against_the_top_on_the_structures_mesh": 0.0, "parting_W1–C14_Å": 2.63, "bonded": "W to 5 Si and 2 W; C to 1 Si"}, "after": {"eV_against_the_top_on_the_structures_mesh": -1.65, "parting_W1–C14_Å": 3.89, "bonded": "W to 5 Si and 2 W; C to 1 Si"}}, "at_the_top": {"bonds_to_the_slab_Å": {"W1–Si(s)": [2.51, 2.51, 2.53, 2.56, 2.6], "W1–W(s)": [3.18, 3.33], "C14–Si(s)": [1.95]}, "own_bonds_Å": {"C2–C4": 1.4, "W1–C6": 2.38, "C4–C6": 1.42, "C6–C8": 1.42, "C8–C10": 1.4, "C2–C12": 1.4, "C10–C12": 1.4, "W1–C14": 2.63, "C14–C15": 1.42, "C15–C17": 1.39, "C17–C19": 1.4, "C19–C21": 1.4, "C14–C23": 1.42, "C21–C23": 1.39}, "bader_charge_e": -0.36, "bader_charges_e": {"W1": 0.35, "C2": -0.01, "C4": -0.09, "C6": -0.15, "C8": -0.09, "C10": -0.01, "C12": -0.0, "C14": -0.68, "C15": -0.01, "C17": -0.01, "C19": -0.02, "C21": -0.01, "C23": -0.02}, "work_function_eV": {"clean": 4.64, "with_it": 3.67}, "d_band_centre_of_the_bonded_atoms_when_clean_eV": -0.3, "largest_move_of_a_slab_atom_Å": 0.17, "wavenumbers_cm-1": "72i 46 51 54 72 88 106 121 128 138 146 149 204 215 221 370 383 399 444 583 589 605 635 659 682 698 716 817 822 833 890 918 930 959 961 964 979 986 993 998 1014 1026 1032 1069 1136 1149 1152 1161 1173 1287 1325 1328 1337 1411 1437 1447 1450 1530 1542 1544 1560 3044 3055 3068 3071 3072 3079 3081 3086 3091 3092 3111", "structure_Å": "W1 0.00 0.00 0.77; C2 0.57 1.42 3.87; H3 0.51 2.47 4.15; C4 1.45 1.05 2.83; H5 2.13 1.78 2.41; C6 1.60 -0.32 2.49; H7 2.49 -0.66 1.96; C8 0.72 -1.26 3.09; H9 0.83 -2.33 2.87; C10 -0.14 -0.87 4.13; H11 -0.76 -1.61 4.62; C12 -0.17 0.46 4.55; H13 -0.82 0.76 5.37; C14 -2.19 0.80 1.98; C15 -2.90 -0.20 2.68; H16 -2.98 -1.20 2.26; C17 -3.57 0.10 3.87; H18 -4.12 -0.68 4.39; C19 -3.54 1.41 4.37; H20 -4.09 1.64 5.29; C21 -2.84 2.41 3.70; H22 -2.84 3.43 4.08; C23 -2.16 2.11 2.52; H24 -1.64 2.90 1.97; Si(s) 0.06 -0.05 -1.79; W(s) -0.73 2.39 -1.20; W(s) 2.54 -0.83 -1.22; Si(s) 1.63 1.52 -0.39; Si(s) -1.59 -1.64 -0.47; Si(s) -2.28 0.78 0.03; Si(s) 0.82 -2.25 -0.04"}}, "notes": ["Whatever has over nine atoms other than H is in a wider cell than the rest. Each energy is taken against its own cell's clean slab."], "run_times": ["a search for a fragment's poses with the learned potential PET-MAD (136 atoms): 1,585 s on 16 vCPUs (AMD EPYC).", "a search for a step's saddles with the learned potential PET-MAD (136 atoms): 2,530 s on 16 vCPUs (Intel Xeon).", "rev-vdW-DF2 search for a saddle and its ends in our DFT code, with the learned potential PET-MAD choosing the steps, 2 runs (136 atoms): 719 to 2,150 s each on 16 vCPUs (AMD EPYC).", "rev-vdW-DF2 relaxation of a slab in our DFT code (112 atoms): 51 s on 16 vCPUs (AMD EPYC).", "rev-vdW-DF2 single point on a slab in our DFT code, with a search for lower electronic states, 3 runs (112 to 136 atoms): 35 to 368 s each on 16 vCPUs (AMD EPYC).", "r²SCAN+rVV10 single point on a slab in our DFT code, with a search for lower electronic states, 2 runs (112 to 136 atoms): 165 to 242 s each on 16 vCPUs (AMD EPYC).", "optB88-vdW single point on a slab in our DFT code, with a search for lower electronic states, 2 runs (112 to 136 atoms): 110 to 117 s each on 16 vCPUs (AMD EPYC).", "RPBE single point on a slab in our DFT code, with a search for lower electronic states, 2 runs (112 to 136 atoms): 62 to 65 s each on 16 vCPUs (AMD EPYC).", "searches for saddles and their ends with a learned potential, and not DFT (136 atoms): 32 s on one shared H100.", "rev-vdW-DF2 force constants of an adsorbate by finite differences in our DFT code, 4 runs (136 atoms): 725 to 2,375 s each on 16 vCPUs (AMD EPYC, Intel Xeon)."]}